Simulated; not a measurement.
{"film": "amorphous SiO₂ of ordinary density, built by bond switching", "guest": "Ba", "method": "Plane-wave PAW DFT in our DFT code, at Γ, in fixed periodic cells with one added atom of the guest. Many starts were proposed by a learned potential, and r²SCAN found every structure here, with a cutoff of 330 eV, coarse grids and a held total spin. Energies are single points at those structures, with a free spin and the program's search for lower electronic states, in r²SCAN, r²SCAN+rVV10 and PBEsol at 570 eV, and in HSE06 and DD-PBE0 at 510 eV. (The cutoffs are smooth, and the program's warnings quote their upper ends, 10% higher.) Another method may prefer another site, spin or path than r²SCAN's. DD-PBE0 is PBE0 with 1/ε∞ of exact exchange, here 0.47. A full shell with a wide gap was tested for a magnetic state only in r²SCAN. There is no spin–orbit coupling, and no thermal or zero-point term. A cell's highest filled and lowest empty Kohn–Sham levels are given where they lie at the guest, shifted for its images, which can put them outside the gap.", "cells": "The film is modelled by 5 periodic cells, with no surface, which were chosen from 12 for a low energy and a wide gap. Each was built from chosen groups, with no dangling bond, by Wooten, Winer and Weaire's bond switching on our own rough springs, at a chosen 2.2 g/cm³, so its chemistry is assumed, and a deposited film has more defects. The learned potential PET-MAD-S 1.6 then relaxed each, with or without a brief anneal, and kept whichever of 50 or more local disturbances lowered it, and r²SCAN+rVV10 relaxed it to zero stress. This record uses 2 of them.", "check_against_measurements": "We found no measured energy of solution or charge level to check these against. Ten ions' bonds in silica, two silicate glasses and As₂Se₃ were a mean of 3.7% from those in X-ray absorption, and mostly too long, which missed our mark of 3%. The measured ions have compensating charges nearby, which these lack, and six are in a glass of another composition.", "known_errors": "Cells scatter by a median 0.14 eV, and in 10 trials another seed's first search moved the stablest energy by a mean of 0.15 eV (each about 6% of a typical one), and at worst by 0.65 eV. In cells four times as large, 9 energies at charge +1 moved by a mean of 0.02 eV (about 1%), 16 at +2 by 0.10 eV (2%), and 10 at higher charges by 0.25 eV (5%), and at worst by 0.53 eV. About a tenth of charged sites have a potential that is centred away from the guest, and can be further off. VASP's r²SCAN, at the same structures, differed from 21 energies of solution by a mean of 0.04 eV (1.5%). A search twice as hard found a site over 0.1 eV lower for 16 of 81 charges, and ended that much higher for 3. Real films have rarer and deeper sites, and other defects, than a few small cells do, and their density may differ.", "film_alone": {"atoms_in_a_cell": {"Si": 36, "O": 72}, "density_g_per_cm3": 2.27, "r²SCAN_permittivity_at_Γ_as_a_median_of_three_cells": {"static": 3.81, "optical": 2.13}, "gap_at_Γ_eV": {"r²SCAN": 6.45, "r²SCAN+rVV10": 6.32, "PBEsol": 5.72, "HSE06": 7.55, "DD-PBE0": 10.63}}, "definitions": "An energy of solution is that of moving one atom from its own crystal (bcc Ba, relaxed in each semilocal method on a dense mesh), or from the vacuum, to the lowest site found in a cell. Any electrons go to or from the middle of that method's gap. A real contact sets another Fermi level, and each eV higher adds the charge × 1 eV, so a negative energy needn't mean that the metal dissolves. A charge is the whole cell's, and needn't be the guest's oxidation state. Its images are corrected by Kumagai and Oba's scheme. Charges from 0 to +2 were tried. A learned potential relaxed over 100 starts in a cell, in its voids and its bonds, and at each charge r²SCAN relaxed the lowest few and some others. The guest replaces no atom, so a slow reaction with the film could end lower. A charge has values only if r²SCAN leaves no loose electron, hole or spin in the film in at least half of the cells, though the film's own bonds may take up or give a pair of electrons. A level under 0 or over the gap lies in a band. Two of the film's atoms count as bonded up to 0.33 Å over their covalent radii's sum, unless both are Si, Ge, B or P and they share two or more N, O or C neighbours. A bond is listed as broken or made only if their distance also changes by over 0.5 Å, and a metal's contacts with metals, Si or Ge aren't listed.", "stablest_charge_at_mid-gap": {"r²SCAN": "+2", "r²SCAN+rVV10": "+2", "PBEsol": "+2", "HSE06": "+2", "DD-PBE0": "+2"}, "its_mean_energy_of_solution_eV": {"from_its_crystal": {"r²SCAN": -2.81, "r²SCAN+rVV10": -3.12, "PBEsol": -2.5}, "from_the_free_atom": {"r²SCAN": -4.82, "r²SCAN+rVV10": -5.32, "PBEsol": -4.61, "HSE06": -4.9, "DD-PBE0": -5.78}}, "references'_moments_μB": {"an_atom_of_its_crystal": {"r²SCAN": 0.0, "r²SCAN+rVV10": 0.1, "PBEsol": 0.0}}, "mean_charge_levels_over_the_valence_edge_eV": {"r²SCAN": {"+2/0": 4.16}, "r²SCAN+rVV10": {"+2/0": 4.14}, "PBEsol": {"+2/0": 3.68}, "HSE06": {"+2/0": 5.04}, "DD-PBE0": {"+2/0": 7.09}}, "methods_agree_on": {"the_stablest_charge": true, "the_sign_from_its_crystal": true, "the_sign_from_the_free_atom": true}, "by_charge": {"0": {"mean_from_its_crystal_eV": {"r²SCAN": -0.93, "r²SCAN+rVV10": -1.17, "PBEsol": -0.86}, "mean_from_the_free_atom_eV": {"r²SCAN": -2.94, "r²SCAN+rVV10": -3.37, "PBEsol": -2.98, "HSE06": -2.37, "DD-PBE0": -2.22}, "r²SCAN_lowest_sites": {"cell 1": {"from_its_crystal_eV": -0.71, "film's_bonds_changed": {"broken": {"Si–O": 2}, "made": {"Si–Si": 1, "Si–O": 1}}, "neighbours_Å": "O 2.31, O 2.85, O 2.94, O 2.96, O 2.97, O 3.02", "cell's_moment_μB": 0, "atoms_within_3.6_Å_of_the_guest_xyz": "O -0.06 1.27 -1.92; O -0.99 -1.45 -2.24; O -0.42 2.91 0.00; O 1.46 -1.91 -1.73; O -0.70 1.83 2.22; O 2.75 -1.19 0.33; Si -0.46 2.79 -1.69"}, "cell 2": {"from_its_crystal_eV": -1.15, "film's_bonds_changed": {"broken": {"Si–O": 1}}, "neighbours_Å": "O 2.40, O 2.69, O 2.79, O 2.89, O 2.90, O 3.06, O 3.09, O 3.40", "guest's_Bader_charge_e": 1.67, "cell's_moment_μB": 0, "highest_filled_level": {"over_the_film's_valence_edge_eV": 3.39, "share_on_the_guest": 0.0}, "atoms_within_3.6_Å_of_the_guest_xyz": "O 1.22 -0.69 1.95; O -2.36 -1.14 -0.60; O -0.83 -0.77 -2.55; O 0.83 2.76 -0.19; O 2.03 -2.08 -0.05; O -1.93 -1.35 1.95; O 2.72 1.24 0.79; Si 2.36 -1.67 1.52; O 0.24 1.50 -3.04; Si -3.08 -1.46 0.79; O -0.51 2.82 2.01"}}}, "+1": {"mean_from_its_crystal_eV": {"r²SCAN": -1.44, "r²SCAN+rVV10": -1.74, "PBEsol": -1.11}, "mean_from_the_free_atom_eV": {"r²SCAN": -3.45, "r²SCAN+rVV10": -3.94, "PBEsol": -3.22, "HSE06": -3.09, "DD-PBE0": -3.48}, "r²SCAN_lowest_sites": {"cell 1": {"from_its_crystal_eV": -1.32, "charge_correction_in_that_eV": 0.53, "film's_bonds_changed": "none", "neighbours_Å": "O 2.90, O 3.06, O 3.15, O 3.24, O 3.37", "guest's_Bader_charge_e": 1.2, "cell's_moment_μB": 1.0, "guest's_Hirshfeld_moment_μB": 0.58, "highest_filled_level": {"over_the_film's_valence_edge_eV": 4.58, "share_on_the_guest": 0.47}, "atoms_within_3.6_Å_of_the_guest_xyz": "O -1.63 -0.19 -2.39; O 1.47 -2.06 -1.71; O -1.88 2.52 -0.13; O -0.62 2.21 -2.30; O 2.47 -1.28 1.90; O 0.32 -0.70 3.33"}, "cell 2": {"from_its_crystal_eV": -1.55, "charge_correction_in_that_eV": 0.47, "film's_bonds_changed": {"broken": {"Si–O": 1}}, "neighbours_Å": "O 2.33, O 2.67, O 2.80, O 2.85, O 2.89, O 2.93, O 2.96, O 3.40", "guest's_Bader_charge_e": 1.67, "cell's_moment_μB": 1.0, "guest's_Hirshfeld_moment_μB": 0.01, "atoms_within_3.6_Å_of_the_guest_xyz": "O -0.42 -0.79 -2.15; O 2.18 1.12 -1.06; O -1.61 1.12 2.00; O -0.74 -2.41 1.32; O -1.00 2.71 0.14; O 1.58 -2.42 0.47; O -2.65 -1.32 0.09; O 0.33 2.68 -2.06; Si -2.33 -2.16 1.43; Si 0.33 -3.45 0.69; Si -2.01 2.60 1.41; Si 3.53 0.51 -0.36"}}}, "+2": {"mean_from_its_crystal_eV": {"r²SCAN": -2.81, "r²SCAN+rVV10": -3.12, "PBEsol": -2.5}, "mean_from_the_free_atom_eV": {"r²SCAN": -4.82, "r²SCAN+rVV10": -5.32, "PBEsol": -4.61, "HSE06": -4.9, "DD-PBE0": -5.78}, "r²SCAN_lowest_sites": {"cell 1": {"from_its_crystal_eV": -2.9, "charge_correction_in_that_eV": 1.86, "film's_bonds_changed": "none", "neighbours_Å": "O 2.75, O 2.78, O 2.86, O 2.94, O 2.95, O 2.99, O 3.09", "guest's_Bader_charge_e": 1.76, "cell's_moment_μB": 0, "atoms_within_3.6_Å_of_the_guest_xyz": "O 2.01 0.36 -1.85; O -1.49 2.23 0.72; O 2.07 -1.69 1.01; O 0.91 -2.58 -1.07; O -1.53 -1.98 -1.56; O -0.18 2.65 -1.37; O 2.58 1.69 0.23; O 1.29 2.32 2.35; Si -1.57 3.11 -0.64; O -1.47 1.26 3.02; Si 2.86 1.69 -1.37"}, "cell 2": {"from_its_crystal_eV": -2.71, "charge_correction_in_that_eV": 1.92, "film's_bonds_changed": "none", "neighbours_Å": "O 2.67, O 2.79, O 2.84, O 2.93, O 2.93, O 3.01, O 3.08", "guest's_Bader_charge_e": 1.75, "cell's_moment_μB": 0, "atoms_within_3.6_Å_of_the_guest_xyz": "O 2.01 -1.61 -0.71; O -0.89 2.61 0.37; O -2.29 0.51 -1.61; O 0.82 1.48 -2.39; O -2.72 -1.02 0.39; O 0.67 -0.90 -2.79; O -1.37 1.25 2.46; Si -3.35 0.30 -0.37; Si -2.09 2.33 1.46; O 2.79 -1.11 1.79; Si 2.00 -1.73 -2.37"}}}}, "notes_on_the_results": {"doubts": ["At charge +1 in cell 2, in r²SCAN, r²SCAN+rVV10, PBEsol, HSE06 and DD-PBE0, much of the spin lies in the film, away from the guest."]}, "run_times": ["the guest's starting places, by geometry alone, 2 runs: 10 to 12 s each on 4 vCPUs (AMD EPYC 9755).", "relaxations with a learned potential, and not DFT, 12 runs (109 atoms): 3 to 20 s each on one shared H100.", "relaxations at each charge, in r²SCAN at the searches' cutoff, in our DFT code, 2 runs (109 atoms): 37 to 54 s each on one H100.", "single points in r²SCAN, then r²SCAN+rVV10, then PBEsol, with the search for lower states, in our DFT code, 8 runs (108 to 109 atoms): 51 to 179 s each on 8 vCPUs (AMD EPYC, AMD EPYC 9755).", "single points in HSE06, then DD-PBE0, with the search for lower states, in our DFT code, 2 runs (108 atoms): 14 to 21 s each on one H200.", "single points in HSE06, then DD-PBE0, with the search for lower states, in our DFT code, 6 runs (109 atoms): 14 to 26 s each on one H100.", "relaxations of the film with the guest taken out, in r²SCAN at the searches' cutoff, in our DFT code, 2 runs (108 atoms): 208 to 266 s each on 4 vCPUs (AMD EPYC 9755).", "the free atom in r²SCAN, in our DFT code (1 atoms): 441 s on 8 vCPUs (AMD EPYC).", "the free atom in r²SCAN+rVV10, in our DFT code (1 atoms): 303 s on 8 vCPUs (AMD EPYC).", "the free atom in PBEsol, in our DFT code (1 atoms): 15 s on 8 vCPUs (AMD EPYC).", "the free atom in HSE06, in our DFT code (1 atoms): 33 s on 8 vCPUs (AMD EPYC).", "the free atom in DD-PBE0, in our DFT code (1 atoms): 110 s on 8 vCPUs (AMD EPYC).", "the guest's own crystal, relaxed in r²SCAN, in our DFT code (1 atoms): 53 s on 8 vCPUs (AMD EPYC).", "the guest's own crystal, relaxed in r²SCAN+rVV10, in our DFT code (1 atoms): 241 s on 8 vCPUs (AMD EPYC).", "the guest's own crystal, relaxed in PBEsol, in our DFT code (1 atoms): 17 s on 8 vCPUs (AMD EPYC)."]}